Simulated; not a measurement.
{"material": "Cmcm ZrSi₂(010) on Pm-3m Ni₃Ge(111)", "family": "joints between two conductors", "design": {"substrate": "Ni3Ge", "film": "ZrSi2", "fit": 1}, "method": "One abrupt interface between two stoichiometric slabs in vacuum, at 0 K, with the film strained to the substrate. Each crystal was relaxed beforehand in r²SCAN+rVV10 in VASP. The learned potential PET-MAD ranked its faces and endings, and with D3 chose the arrangement, and but for a ferromagnet set the film's thinning and inner displacements and each slab's far face, which DFT holds as they are. r²SCAN+rVV10 in our DFT code (PAW, 480 eV, dipole correction) relaxed up to 6 Å on each side of the interface, and the same atoms of each slab alone, for up to three pairs of endings. The values are those of the pair with the highest work of separation less what its two cuts cost in the potential.", "check_against_measurements": {"summary": "The works were compared with published values for 30 pairs. The 6 pairs of solid elements, whose values rest on estimated surface energies, were 0.27 J/m² off (root mean square), but the 24 of a metal on a carbide, nitride or boride, mostly measured as liquid drops and then raised by 28% (the median by which the solid metals' calculated surface energies exceed their liquids' measured surface tensions), were 1.3 J/m² too high on average, and their differences hardly beat predicting none (1.15 against 1.26 J/m²). The work functions of 41 faces, nearly all of elements, were 0.31 eV off, and 0.11 eV too low on average. Works between other compounds, and the distance, are unchecked. About a fifth of the library was added after this comparison: most of its magnets, ordered alloys and semimetals, every crystal of over 24 atoms, and those with Pr, Nd or a noble gas.", "properties": {"work of separation": {"bar": "missed, with an error in a change of 1.18 J/m², against a bar of 0.45 and 1.44 for predicting no change", "least_change_taken_as_resolved": "1.45 J/m²"}, "contact potential": {"bar": "missed, with an error in a change of 0.41 eV, against a bar of 0.30 and 0.82 for predicting no change", "least_change_taken_as_resolved": "0.45 eV"}}}, "known_limit": "Where a line on other endings gives only their values, their warnings weren't printed. Such an ending may have a field, charge in its bands, next to no gap or rearranged atoms, as about half of those in a test of junctions did.", "warnings": ["Nothing tests whether the two crystals would react, or whether this interface could be grown. Other faces, endings or oxygen contents can give very different values."], "substrate": {"formula": "Ni3Ge", "space_group": "Pm-3m", "lattice_lengths_A": [3.523, 3.523, 3.523], "face": "(111)", "cells_in_the_ending": 1, "outer_planes_before_relaxing": "Ni₃Ge, Ni₃Ge at 2.0 Å", "bare_work_function_eV": 5.05}, "film": {"formula": "ZrSi2", "space_group": "Cmcm", "lattice_lengths_A": [3.682, 14.811, 3.664], "face": "(010)", "cells_in_the_ending": 1, "outer_planes_before_relaxing": "Si₂, Zr at 2.1 Å, Si at 2.9 Å", "bare_work_function_eV": 5.37}, "fit": "5 cells of ZrSi₂(010) on 3 of Ni₃Ge(111), with [101] along [10-1], in 64.5 Å² and 132 atoms; the film is strained by −0.3% and −4.1% in the plane and +2.1% along its normal", "values": {"work_of_separation_J_per_m2": 3.9, "shortest_distance_across_A": 2.25, "contact_potential_eV": 0.32}, "standard_errors": {"work_of_separation_J_per_m2": 0.17, "contact_potential_eV": 0.49, "shortest_distance_across_A": 0.04}, "definitions": {"work_of_separation_J_per_m2": "The energy to part the interface into two relaxed slabs, with the film still strained.", "shortest_distance_across_A": "The shortest distance between an atom of the substrate and one of the film.", "contact_potential_eV": "The film's work function less the substrate's, on the bare faces that join.", "standard_errors": "Rough allowances for tied endings, a field in a slab or charge in r²SCAN's bands. They aren't statistical, and leave out the method's own error."}, "search": ["the learned potential PET-MAD, with D3's dispersion, relaxed 30 placings of 3 pairs of endings, and has a work of separation of 3.88 J/m² for this one", "Ni₃Ge ends, before relaxing and in one cell of its face, in Ni₃Ge, Ni₃Ge at 2.0 Å", "ZrSi₂ ends, before relaxing and in one cell of its face, in Si₂, Zr at 2.1 Å, Si at 2.9 Å"], "other_endings": ["in the same DFT with ZrSi₂ ending in Si, Zr at 0.8 Å, Si₂ at 2.9 Å, which ranks 0.21 J/m² behind: contact potential −0.67 eV and work of separation 3.56 J/m²", "in the same DFT with ZrSi₂ ending in Zr, Si at 0.8 Å, Si at 2.3 Å, which ranks 0.36 J/m² behind: contact potential −1.56 eV and work of separation 3.53 J/m²", "another pair of endings ties with the first, in this ranking or in the potential's alone, so its values could have come first"], "bonding": "shortest distance across 2.25 Å (Si–Ni, the film's atom first); contacts within 1.17 times their covalent radii and 0.7 Å of both atoms' shortest: Si–Ni 32.6 per nm² at 2.25–2.61 Å, Si–Ge 6.2 per nm² at 2.52–2.69 Å", "structure": {"cell_A": [[4.982, 0.0, 0.0], [-2.491, 12.945, 0.0], [0.0, 0.0, 38.4]], "symbols": "Ni Ni Ni Ge Ni Ni Ni Ge Ni Ni Ni Ge Ni Ni Ni Ge Ni Ni Ni Ge Ni Ni Ni Ge Ni Ni Ni Ge Ni Ni Ni Ge Ni Ni Ni Ge Ni Ni Ni Ge Ni Ni Ni Ge Ni Ni Ni Ge Ni Ni Ni Ge Ni Ni Ni Ge Ni Ni Ni Ge Ni Ni Ni Ge Ni Ni Ni Ge Ni Ni Ni Ge Zr Si Si Zr Si Si Zr Si Si Zr Si Si Zr Si Si Zr Si Si Zr Si Si Zr Si Si Zr Si Si Zr Si Si Zr Si Si Zr Si Si Zr Si Si Zr Si Si Zr Si Si Zr Si Si Zr Si Si Zr Si Si Zr Si Si Zr Si Si", "substrate_atoms": 72, "positions_from_the_learned_potential_A": [[3.74, 3.6, 6.82], [0.0, 1.45, 6.81], [1.25, 3.6, 6.81], [2.49, 1.44, 6.7], [3.72, 0.72, 8.8], [2.49, 2.87, 8.8], [1.25, 0.73, 8.8], [0.0, 2.88, 8.79], [1.25, 2.16, 10.82], [2.49, 0.0, 10.82], [3.74, 2.16, 10.82], [0.0, 0.0, 10.83], [3.74, 3.6, 12.86], [-0.01, 1.45, 12.86], [1.25, 3.59, 12.86], [2.49, 1.45, 12.83], [3.74, 0.75, 14.91], [2.54, 2.86, 14.9], [1.25, 0.76, 14.87], [0.02, 2.87, 14.93], [1.33, 2.21, 17.06], [-0.05, 4.31, 16.95], [3.77, 1.91, 17.52], [2.5, 12.89, 16.75], [1.25, 7.91, 6.82], [2.49, 5.76, 6.81], [-1.24, 7.91, 6.81], [-0.0, 5.76, 6.7], [1.23, 5.04, 8.8], [-0.0, 7.19, 8.8], [3.74, 5.04, 8.8], [2.49, 7.19, 8.79], [-1.25, 6.47, 10.82], [-0.0, 4.32, 10.82], [1.24, 6.47, 10.82], [2.49, 4.32, 10.83], [1.24, 7.89, 12.86], [2.49, 5.75, 12.86], [-1.24, 7.88, 12.87], [0.01, 5.75, 12.85], [1.23, 5.03, 14.88], [-0.0, 7.18, 14.99], [3.74, 5.07, 14.9], [2.49, 7.17, 14.91], [-1.13, 6.7, 17.51], [2.45, 8.65, 16.84], [1.38, 6.35, 17.07], [2.54, 4.29, 16.77], [-1.24, 12.23, 6.82], [0.0, 10.08, 6.81], [1.25, 12.23, 6.81], [2.49, 10.07, 6.7], [-1.26, 9.35, 8.8], [2.49, 11.5, 8.8], [1.25, 9.36, 8.8], [0.0, 11.51, 8.79], [1.25, 10.79, 10.82], [2.49, 8.63, 10.82], [-1.25, 10.79, 10.82], [0.0, 8.63, 10.83], [-1.25, 12.24, 12.83], [-0.01, 10.06, 12.82], [1.24, 12.24, 12.84], [2.49, 10.06, 12.81], [-1.26, 9.35, 14.83], [2.49, 11.5, 14.82], [1.24, 9.36, 14.81], [-0.0, 11.51, 14.82], [1.25, 10.78, 16.89], [-0.06, 12.89, 16.88], [-1.27, 10.77, 16.89], [0.01, 8.71, 16.76], [-1.2, 12.09, 31.7], [-1.2, 9.5, 31.31], [0.04, 10.8, 29.63], [2.53, 10.8, 28.68], [-1.2, 9.5, 26.55], [-1.2, 12.09, 26.55], [0.04, 10.8, 24.39], [2.53, 10.8, 23.53], [1.29, 9.5, 22.0], [-1.2, 9.51, 21.09], [0.0, 8.02, 19.14], [-0.01, 11.04, 18.78], [1.29, 4.32, 31.7], [1.29, 1.74, 31.31], [2.53, 3.03, 29.63], [0.04, 3.03, 28.68], [1.29, 1.73, 26.55], [1.29, 4.32, 26.55], [2.54, 3.03, 24.39], [0.04, 3.03, 23.53], [3.78, 1.72, 22.01], [1.29, 1.76, 21.21], [2.5, 0.55, 19.06], [2.52, 3.06, 19.11], [3.78, 1.73, 31.7], [1.29, 12.09, 31.31], [0.04, 0.44, 29.63], [2.53, 0.44, 28.68], [1.29, 12.09, 26.55], [3.78, 1.73, 26.55], [0.04, 0.44, 24.39], [2.53, 0.44, 23.53], [-1.21, 12.09, 22.0], [1.28, 12.08, 21.1], [2.48, 10.6, 18.83], [0.01, 0.6, 19.14], [1.29, 9.5, 31.7], [1.29, 6.91, 31.31], [2.53, 8.21, 29.63], [0.04, 8.21, 28.68], [1.29, 6.91, 26.55], [1.29, 9.5, 26.55], [2.54, 8.21, 24.39], [0.04, 8.21, 23.53], [-1.2, 6.92, 22.01], [1.3, 6.88, 21.21], [2.54, 5.6, 19.08], [2.5, 8.1, 19.02], [-1.2, 6.91, 31.7], [3.78, 4.32, 31.31], [0.04, 5.62, 29.63], [2.53, 5.62, 28.68], [3.78, 4.32, 26.55], [-1.2, 6.91, 26.55], [0.04, 5.62, 24.39], [2.53, 5.62, 23.53], [1.29, 4.32, 22.03], [3.79, 4.32, 21.2], [0.08, 3.09, 18.97], [0.1, 5.54, 19.01]], "relaxed_positions_A": [[3.74, 3.6, 6.82], [0.0, 1.45, 6.81], [1.25, 3.6, 6.81], [2.49, 1.44, 6.7], [3.72, 0.72, 8.8], [2.49, 2.87, 8.8], [1.25, 0.73, 8.8], [0.0, 2.88, 8.79], [1.25, 2.16, 10.82], [2.49, 0.0, 10.82], [3.74, 2.16, 10.82], [0.0, 0.0, 10.83], [3.74, 3.6, 12.88], [-0.01, 1.46, 12.86], [1.25, 3.59, 12.88], [2.49, 1.45, 12.83], [3.75, 0.77, 14.91], [2.55, 2.87, 14.94], [1.26, 0.77, 14.87], [0.03, 2.88, 14.98], [1.34, 2.22, 17.13], [-0.07, 4.33, 16.99], [3.79, 1.93, 17.57], [2.51, 12.9, 16.75], [1.25, 7.91, 6.82], [2.49, 5.76, 6.81], [-1.24, 7.91, 6.81], [-0.0, 5.76, 6.7], [1.23, 5.04, 8.8], [-0.0, 7.19, 8.8], [3.74, 5.04, 8.8], [2.49, 7.19, 8.79], [-1.25, 6.47, 10.82], [-0.0, 4.32, 10.82], [1.24, 6.47, 10.82], [2.49, 4.32, 10.83], [1.24, 7.88, 12.87], [2.49, 5.75, 12.87], [-1.24, 7.88, 12.87], [0.01, 5.74, 12.84], [1.23, 5.04, 14.9], [-0.02, 7.17, 14.98], [3.74, 5.07, 14.9], [2.48, 7.17, 14.95], [-1.15, 6.69, 17.56], [2.46, 8.67, 16.86], [1.35, 6.4, 17.14], [2.51, 4.33, 16.8], [-1.24, 12.23, 6.82], [0.0, 10.08, 6.81], [1.25, 12.23, 6.81], [2.49, 10.07, 6.7], [-1.26, 9.35, 8.8], [2.49, 11.5, 8.8], [1.25, 9.36, 8.8], [0.0, 11.51, 8.79], [1.25, 10.79, 10.82], [2.49, 8.63, 10.82], [-1.25, 10.79, 10.82], [0.0, 8.63, 10.83], [-1.24, 12.24, 12.84], [-0.0, 10.07, 12.83], [1.24, 12.25, 12.85], [2.49, 10.06, 12.8], [-1.26, 9.35, 14.82], [2.5, 11.51, 14.82], [1.25, 9.36, 14.81], [-0.0, 11.52, 14.85], [1.26, 10.78, 16.91], [-0.05, 12.9, 16.91], [-1.28, 10.76, 16.91], [0.01, 8.7, 16.77], [-1.2, 12.1, 31.77], [-1.2, 9.51, 31.38], [0.04, 10.81, 29.7], [2.54, 10.8, 28.75], [-1.2, 9.51, 26.62], [-1.2, 12.1, 26.62], [0.05, 10.81, 24.46], [2.54, 10.8, 23.61], [1.28, 9.51, 22.06], [-1.22, 9.51, 21.14], [0.0, 8.03, 19.2], [-0.0, 11.09, 18.79], [1.29, 4.33, 31.77], [1.29, 1.74, 31.38], [2.54, 3.04, 29.7], [0.04, 3.04, 28.75], [1.29, 1.74, 26.62], [1.29, 4.33, 26.62], [2.54, 3.04, 24.46], [0.04, 3.04, 23.61], [3.79, 1.73, 22.08], [1.29, 1.77, 21.28], [2.49, 0.59, 19.08], [2.53, 3.07, 19.17], [3.78, 1.74, 31.77], [1.29, 12.1, 31.38], [0.04, 0.45, 29.7], [2.54, 0.45, 28.75], [1.29, 12.1, 26.62], [3.78, 1.74, 26.62], [0.05, 0.45, 24.46], [2.54, 0.45, 23.61], [-1.21, 12.1, 22.06], [1.27, 12.09, 21.14], [2.48, 10.62, 18.88], [0.0, 0.62, 19.19], [1.29, 9.51, 31.77], [1.29, 6.92, 31.38], [2.54, 8.22, 29.7], [0.04, 8.22, 28.75], [1.29, 6.92, 26.62], [1.29, 9.51, 26.62], [2.54, 8.22, 24.46], [0.04, 8.22, 23.61], [-1.2, 6.93, 22.08], [1.3, 6.89, 21.28], [2.53, 5.59, 19.15], [2.49, 8.1, 19.03], [-1.2, 6.92, 31.77], [3.78, 4.33, 31.38], [0.04, 5.63, 29.7], [2.54, 5.63, 28.75], [3.78, 4.33, 26.62], [-1.2, 6.92, 26.62], [0.05, 5.63, 24.46], [2.54, 5.63, 23.61], [1.31, 4.33, 22.11], [3.8, 4.33, 21.28], [0.09, 3.11, 19.03], [0.09, 5.55, 19.08]], "largest_force_eV_per_A": 0.02}, "run_times": ["structure search with the learned potential PET-MAD and D3 (132 atoms): 231 s on 16 vCPUs (AMD EPYC).", "r²SCAN+rVV10 relaxation of a slab in our DFT code, 7 runs (60 to 132 atoms): 44 to 540 s each on 16 vCPUs (AMD EPYC, Intel Xeon).", "r²SCAN+rVV10 single point of a slab in our DFT code, 3 runs (132 atoms): 200 to 422 s each on 60 vCPUs (AMD EPYC, Intel Xeon).", "r²SCAN+rVV10 single point of a slab in our DFT code, 4 runs (60 to 72 atoms): 58 to 216 s each on 16 vCPUs (AMD EPYC, Intel Xeon)."]}